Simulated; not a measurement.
{"formula": "CrSi2", "space_group": "P6_222", "property": "relaxed structure and ground state", "method": {"name": "PBE", "program": "VASP 6.6.1", "in_general": "The crystal is relaxed with density functional theory in VASP, a plane-wave PAW code, using PBE, a GGA functional, with spin. DFT starts from a learned potential's guess (PET-MAD or PET-OMat) where that lies near the starting structure, and from the starting structure too where the guess goes far. A few collinear magnetic orders are tried wherever a moment survives, and the relaxation keeps the starting symmetry unless such an order lowers it. All this is at 0 K, for perfectly ordered crystals, without zero-point energy, spin–orbit coupling, a Hubbard U or long-range dispersion forces. VASP gives the energies, forces and stresses, and our own optimiser moves the atoms and the cell, with the stress corrected for the finite cutoff."}, "values": {"volume_Å3_per_atom": 11.89, "density_g_per_cm3": 5.04, "formation_energy_eV_per_atom": -0.354, "band_gap_eV": 0.35, "least_direct_gap_eV": 0.52, "magnetic_order": "none"}, "structure": {"cell": {"a": 4.407, "c": 6.362}, "sites": [["Cr", "3c", 0.5, 0, 0], ["Si", "6i", 0.1662, 0.3324, 0]], "relaxed_in": "PBE", "starting_structure": "a measured one from the Crystallography Open Database", "before_relaxation": {"space_group": "P6_222", "cell": {"a": 4.422, "c": 6.351}, "sites": [["Cr", "3c", 0.5, 0, 0], ["Si", "6i", 0.1667, 0.3334, 0]]}}, "measured": ["Measured at an unlisted temperature: a = 4.422 Å and c = 6.351 Å (Arkiv foer Kemi, Mineralogi och Geologi, A 11, 1, 1934; COD 1010033). Cells that old were often given in kX units, and so may be 0.2% too short. The relaxed volume is 0.5% smaller. In the measured cell, the relaxed fractional coordinates put every atom within 0.01 Å of its measured place."], "notes_on_the_results": {"notes": ["Relaxed CrSi₂: space group P6_222, 9 atoms in the primitive cell, 11.89 Å³ per atom, 5.04 g/cm³", "Neighbours: Cr has 10 Si (4 at 2.47, 4 at 2.54 and 2 at 2.55 Å) and 4 Cr at 3.06 Å. Si has 5 Si (2 at 2.47, 1 at 2.54 and 2 at 2.55 Å) and 5 Cr (2 at 2.47, 2 at 2.54 and 1 at 2.55 Å).", "Formation energy: −0.354 eV per atom, from antiferromagnetic bcc Cr (space group Im-3m) and Si (space group Fd-3m).", "Magnetism: no moments survive from a start with parallel spins.", "Band gap (PBE): 0.35 eV, indirect, from L to M. The least direct gap is 0.52 eV, at L."]}, "run_times": {"this_calculation": ["VASP, PBE single point, 3 runs (9 atoms): from 16 s (245 k-points) to 26 s (288 k-points) on 16 vCPUs (Intel Xeon), summing to 64 s.", "The learned potential PET-OMat, finite-difference Hessian to precondition DFT's relaxation (9 atoms): 10 s on 4 vCPUs (AMD EPYC).", "VASP, PBE relaxation (9 atoms, 108 k-points, 3 steps): 42 s on 16 vCPUs (Intel Xeon).", "VASP, PBE single point with band energies (9 atoms, 245 k-points, bands at 131 k-points): 38 s on 16 vCPUs (Intel Xeon).", "Together these used 39 vCPU-minutes."]}}